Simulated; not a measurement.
{"material": "amorphous SiO₂/largely crystalline HfO₂ with an oxide layer of 50% Pb and 50% Ti", "family": "dipole layers between amorphous silica and largely crystalline hafnia", "design": {"dopant": "Ti", "codopant": "Pb", "share": 50}, "added_cations_1e14_per_cm2": {"Pb": 3.63, "Ti": 3.63}, "method": "Learned potentials made this structure. NEP89 quenched the two films, and PET-MAD relaxed them, and then, with every mass set to 25 u, melted the middle of the stack at 5000 K, held it at 3200 K for 4.5 ps, cooled it to 1400 K in 9 ps and then to 100 K, and relaxed it. r²SCAN at 500 eV (PAW, Γ point, dipole correction) then relaxed it for up to 12 steps, towards 0.12 eV/Å. Atoms tagged 0 stayed where the potentials put them, and those tagged 2 moved as one body. The undoped stacks' and crystalline oxides' values were calculated beforehand in the DFT code, with the same PAW files. A threshold shift is the vacuum step of a blank, which is the same stack with a layer of HfO₂, less this stack's.", "check_against_measurements": "This method missed its check: for six elements, differences between mean shifts were 0.32 V off, where 0.25 was allowed and predicting no change gives 0.44. That supports a large change's direction, and not its size. The other quantities are unchecked. No measured shift was compared for Pb. Measured with Ti alone, in other stacks: about +0.25 V for 1 nm of its oxide (Maeng et al., Applied Physics Letters 96, 082905, 2010).", "limits": "There is no silicon channel, gate metal or fixed charge, and the layer was put at the interface by hand. The potentials have no explicit long-range electrostatics. PET-MAD's energies favour large dipoles more than r²SCAN's do, so it probably exaggerates differences between layers. The slab's free faces can set its gap. The melt's height is fixed by an assumed volume for each oxide, which the added thickness mostly repeats.", "note": "This is one small glass. Its step scatters from glass to glass by 0.6 to 1.2 V, depending on the layer, so only the mean of many is a prediction. A state's shares are as the DFT code divides it among the atoms, and another division would give other shares.", "zero_of_the_shifts": "The blank only adds HfO₂ to HfO₂, which should shift nothing, yet its vacuum step lies 0.26 ± 0.05 V from that of the stack with no layer, for an unknown cause. So the zero of these shifts is unsure by about that much, and those from the blank were mostly more negative than the measured ones.", "threshold_shift_of_all_cells_V": {"mean": -0.456, "standard_error": 0.061, "cells": 127, "mean_from_the_stack_with_no_layer": -0.196}, "r2SCAN": {"vacuum_step_hafnia_less_silica_eV": -0.961, "slab_gap_eV": 3.079, "highest_filled_state_shares": {"O": 0.79, "Si": 0.03, "Hf": 0.01, "Ti": 0.02, "Pb": 0.15}, "lowest_empty_state_shares": {"O": 0.19, "Si": 0.0, "Hf": 0.04, "Ti": 0.77, "Pb": 0.0}, "threshold_shift_V": -0.564, "largest_force_left_eV_per_angstrom": 0.069, "dopants": {"Pb": {"effective_coordination_number": 3.8, "oxygen_bond_angstrom": 2.384, "share_of_its_oxygens_on_Si": 0.44, "share_of_its_oxygens_on_Hf": 0.62}, "Ti": {"effective_coordination_number": 4.65, "oxygen_bond_angstrom": 1.906, "share_of_its_oxygens_on_Si": 0.16, "share_of_its_oxygens_on_Hf": 0.84}}, "Si_O_Si_bridges": 43, "oxygens_on_one_Si": 10, "O_O_bonds": 0}, "structure_from_the_learned_potentials": {"cell_angstrom": [10.5, 10.5, 29.0], "elements": "O Si Si O O O Si O O O O Si O Si Si O Si Si O O O Si Si O O O O O O O O O Si O O O Si Si O O O Si O O O O Si O Si O Si O O O O Si O O Si Si O O Si Si O O Si O Si O O O Hf O O Hf O O Hf O O O Hf Hf Hf O O Hf O O Hf O O Hf O O O Hf O O O O O O Hf Hf O O O O O O O O O O O Hf Hf O O O O O O Hf Hf O O Hf O O Hf Hf Hf O O O O Hf O Hf Hf Hf O Ti Pb Pb Pb Ti O O O Pb O O O O Ti O O Ti O O", "tags": "11011110011110101111101110110111100101000000001100000110011111001001000012212211222112212211122211111112211121121222122111212212221122222111122111111111111111111111", "positions_angstrom": [[1.564, 2.599, 9.461], [1.564, 7.917, 9.279], [0.545, 3.571, 8.721], [2.185, 0.828, 11.244], [10.293, 4.318, 9.948], [9.447, 5.735, 11.864], [7.61, 2.653, 10.271], [4.433, 6.752, 5.134], [5.133, 9.379, 5.63], [7.914, 9.802, 10.124], [4.85, 5.485, 9.383], [9.399, 6.982, 10.815], [8.832, 8.104, 11.816], [8.955, 9.348, 6.771], [4.944, 9.748, 11.94], [5.259, 4.156, 5.19], [1.541, 5.703, 16.456], [7.832, 9.4, 11.732], [1.642, 7.113, 12.702], [3.857, 1.606, 9.218], [8.432, 6.584, 9.619], [8.358, 6.497, 8.024], [2.181, 8.51, 12.112], [8.514, 3.165, 11.613], [3.519, 2.923, 11.482], [4.256, 7.725, 7.572], [0.186, 7.419, 9.946], [3.104, 5.524, 16.09], [6.817, 6.023, 7.948], [6.279, 1.704, 10.183], [0.148, 1.489, 12.916], [8.342, 0.02, 12.713], [5.212, 0.735, 9.341], [9.848, 2.943, 7.747], [9.446, 10.3, 7.985], [3.729, 8.837, 12.527], [4.066, 5.213, 5.568], [2.782, 2.01, 10.34], [5.896, 3.523, 7.601], [5.955, 1.586, 5.675], [10.474, 4.151, 5.458], [6.244, 3.152, 6.055], [1.408, 8.662, 7.808], [2.59, 8.597, 5.567], [10.284, 9.016, 5.845], [8.441, 7.936, 7.345], [9.867, 4.187, 11.529], [10.375, 0.091, 10.529], [6.064, 0.06, 6.289], [7.864, 3.404, 5.868], [1.165, 8.214, 6.275], [2.559, 4.74, 5.121], [1.379, 4.453, 7.624], [8.678, 1.756, 9.5], [1.075, 9.556, 12.686], [1.242, 4.994, 6.072], [0.971, 6.608, 6.104], [2.473, 6.568, 9.109], [0.729, 0.431, 11.889], [9.128, 0.209, 9.521], [4.885, 9.995, 10.323], [7.133, 4.099, 9.75], [9.262, 3.897, 6.532], [3.867, 6.323, 8.361], [9.394, 3.599, 17.93], [5.434, 0.229, 7.788], [4.122, 8.143, 5.973], [2.266, 8.717, 10.473], [6.134, 4.733, 8.662], [9.126, 5.378, 7.174], [7.634, 10.082, 6.132], [3.843, 5.244, 7.167], [3.842, 2.262, 18.558], [5.597, 7.637, 22.063], [5.596, 10.36, 21.869], [0.904, 2.75, 14.357], [9.096, 7.636, 22.061], [7.348, 5.15, 23.824], [0.163, 7.438, 18.428], [7.365, 8.919, 20.134], [9.099, 10.36, 21.87], [0.346, 2.71, 23.874], [9.096, 3.857, 23.451], [0.418, 2.154, 18.362], [7.466, 2.288, 18.179], [3.846, 5.151, 23.824], [9.095, 2.386, 22.061], [4.227, 3.82, 15.812], [3.846, 7.959, 23.876], [7.346, 2.709, 23.879], [9.095, 10.143, 19.72], [0.351, 0.954, 20.137], [7.276, 3.778, 19.544], [9.098, 9.106, 23.453], [0.347, 7.958, 23.876], [0.347, 10.401, 23.826], [1.456, 5.749, 18.103], [2.003, 4.725, 19.789], [0.728, 7.157, 16.306], [5.678, 8.848, 18.293], [7.338, 6.265, 20.238], [8.941, 6.274, 18.317], [0.355, 8.959, 19.784], [0.346, 5.151, 23.824], [2.097, 3.856, 23.451], [9.105, 4.849, 19.715], [3.774, 6.286, 20.065], [4.017, 8.971, 20.192], [7.346, 10.399, 23.826], [3.9, 0.962, 20.204], [3.655, 2.094, 16.461], [9.098, 5.11, 21.866], [3.869, 3.732, 20.049], [2.097, 10.359, 21.869], [5.597, 5.111, 21.868], [5.597, 2.386, 22.064], [8.896, 8.676, 18.197], [5.597, 3.857, 23.451], [7.346, 6.522, 22.35], [7.414, 0.98, 20.199], [0.278, 3.651, 19.999], [0.302, 6.266, 20.198], [2.097, 2.385, 22.061], [9.072, 1.015, 18.194], [3.847, 2.71, 23.877], [3.846, 1.27, 22.352], [5.517, 4.938, 19.611], [7.347, 7.958, 23.878], [2.096, 5.11, 21.868], [2.097, 9.106, 23.452], [2.098, 3.312, 18.301], [2.18, 0.748, 18.3], [0.346, 6.521, 22.35], [5.598, 9.107, 23.453], [0.345, 1.27, 22.351], [2.096, 7.637, 22.06], [3.846, 10.4, 23.827], [0.664, 3.976, 12.467], [8.484, 5.718, 15.42], [2.16, 9.938, 19.8], [6.329, 8.913, 12.133], [7.346, 1.271, 22.352], [3.846, 6.522, 22.35], [5.711, 10.28, 19.772], [7.432, 3.058, 16.36], [7.337, 7.604, 18.828], [2.359, 0.18, 15.992], [2.734, 5.172, 12.294], [9.863, 7.15, 14.351], [8.98, 4.155, 16.008], [2.437, 8.321, 18.361], [9.374, 3.173, 14.51], [0.745, 1.793, 16.216], [7.638, 1.851, 13.824], [2.77, 3.756, 14.151], [5.028, 3.884, 17.791], [0.587, 4.586, 15.736], [5.702, 1.234, 18.287], [3.908, 2.154, 13.213], [4.967, 0.672, 12.728], [5.692, 6.496, 18.348], [4.139, 7.748, 18.845], [2.535, 1.32, 14.009], [5.192, 3.079, 14.197]]}, "structure_after_r2SCAN": {"cell_angstrom": [10.5, 10.5, 29.0], "elements": "O Si Si O O O Si O O O O Si O Si Si O Si Si O O O Si Si O O O O O O O O O Si O O O Si Si O O O Si O O O O Si O Si O Si O O O O Si O O Si Si O O Si Si O O Si O Si O O O Hf O O Hf O O Hf O O O Hf Hf Hf O O Hf O O Hf O O Hf O O O Hf O O O O O O Hf Hf O O O O O O O O O O O Hf Hf O O O O O O Hf Hf O O Hf O O Hf Hf Hf O O O O Hf O Hf Hf Hf O Ti Pb Pb Pb Ti O O O Pb O O O O Ti O O Ti O O", "tags": "11011110011110101111101110110111100101000000001100000110011111001001000012212211222112212211122211111112211121121222122111212212221122222111122111111111111111111111", "positions_angstrom": [[1.557, 2.592, 9.44], [1.584, 7.918, 9.272], [0.545, 3.571, 8.721], [2.252, 0.792, 11.106], [10.283, 4.353, 9.903], [9.528, 5.751, 11.865], [7.654, 2.674, 10.268], [4.433, 6.752, 5.134], [5.133, 9.379, 5.63], [7.927, 9.808, 10.108], [4.85, 5.488, 9.383], [9.425, 6.977, 10.806], [8.854, 8.102, 11.794], [8.955, 9.348, 6.771], [5.02, 9.791, 11.919], [5.259, 4.156, 5.19], [1.889, 5.812, 16.093], [7.868, 9.404, 11.712], [1.747, 7.146, 12.714], [3.89, 1.629, 9.12], [8.458, 6.574, 9.615], [8.358, 6.497, 8.024], [2.266, 8.538, 12.091], [8.565, 3.211, 11.592], [3.604, 2.945, 11.323], [4.256, 7.725, 7.572], [0.211, 7.446, 9.956], [3.444, 5.664, 15.694], [6.817, 6.023, 7.948], [6.315, 1.731, 10.147], [0.235, 1.534, 12.777], [8.398, 0.026, 12.672], [5.241, 0.768, 9.318], [9.848, 2.943, 7.747], [9.446, 10.3, 7.985], [3.788, 8.919, 12.529], [4.066, 5.213, 5.568], [2.816, 2.008, 10.243], [5.896, 3.523, 7.601], [5.955, 1.586, 5.675], [10.474, 4.151, 5.458], [6.244, 3.152, 6.055], [1.408, 8.662, 7.808], [2.59, 8.597, 5.567], [10.284, 9.016, 5.845], [8.441, 7.936, 7.345], [9.933, 4.211, 11.5], [10.427, 0.032, 10.472], [6.064, 0.06, 6.289], [7.864, 3.404, 5.868], [1.165, 8.214, 6.275], [2.559, 4.74, 5.121], [1.379, 4.453, 7.624], [8.73, 1.758, 9.53], [1.146, 9.583, 12.634], [1.242, 4.994, 6.072], [0.971, 6.608, 6.104], [2.461, 6.547, 9.089], [0.806, 0.437, 11.793], [9.148, 0.204, 9.518], [4.909, 10.04, 10.311], [7.154, 4.109, 9.737], [9.262, 3.897, 6.532], [3.867, 6.323, 8.361], [9.758, 3.648, 17.624], [5.434, 0.229, 7.788], [4.122, 8.143, 5.973], [2.351, 8.685, 10.451], [6.134, 4.733, 8.662], [9.126, 5.378, 7.174], [7.634, 10.082, 6.132], [3.843, 5.244, 7.167], [4.239, 2.324, 18.17], [6.019, 7.691, 21.68], [6.018, 10.414, 21.486], [1.137, 2.833, 14.129], [9.518, 7.69, 21.678], [7.77, 5.204, 23.441], [0.58, 7.51, 18.085], [7.775, 8.991, 19.743], [9.521, 10.414, 21.487], [0.768, 2.764, 23.491], [9.518, 3.912, 23.068], [0.818, 2.229, 18.02], [7.887, 2.352, 17.89], [4.267, 5.205, 23.441], [9.516, 2.44, 21.678], [4.578, 3.961, 15.491], [4.268, 8.013, 23.493], [7.768, 2.763, 23.496], [9.517, 10.198, 19.34], [0.77, 1.012, 19.764], [7.664, 3.855, 19.22], [9.52, 9.161, 23.07], [0.769, 8.013, 23.492], [0.769, 10.455, 23.443], [1.858, 5.825, 17.74], [2.424, 4.785, 19.411], [1.095, 7.272, 15.986], [6.073, 8.939, 17.909], [7.768, 6.338, 19.858], [9.364, 6.328, 17.943], [0.778, 9.033, 19.416], [0.767, 5.205, 23.441], [2.519, 3.911, 23.068], [9.518, 4.918, 19.359], [4.188, 6.346, 19.679], [4.441, 9.027, 19.83], [7.768, 10.454, 23.443], [4.307, 1.015, 19.816], [4.057, 2.172, 16.062], [9.52, 5.164, 21.484], [4.28, 3.774, 19.69], [2.519, 10.413, 21.486], [6.019, 5.165, 21.485], [6.019, 2.44, 21.68], [9.32, 8.74, 17.823], [6.019, 3.911, 23.068], [7.768, 6.576, 21.967], [7.83, 1.048, 19.815], [0.701, 3.721, 19.641], [0.72, 6.326, 19.83], [2.519, 2.439, 21.678], [9.479, 1.067, 17.828], [4.268, 2.764, 23.494], [4.268, 1.324, 21.969], [5.906, 5.005, 19.24], [7.769, 8.012, 23.495], [2.518, 5.164, 21.485], [2.519, 9.16, 23.069], [2.503, 3.386, 17.917], [2.594, 0.822, 17.929], [0.768, 6.575, 21.967], [6.019, 9.161, 23.07], [0.767, 1.325, 21.968], [2.518, 7.691, 21.676], [4.268, 10.455, 23.444], [0.832, 4.006, 12.283], [8.774, 5.87, 15.152], [2.584, 10.008, 19.424], [6.368, 8.906, 12.098], [7.768, 1.325, 21.969], [4.268, 6.576, 21.967], [6.115, 10.347, 19.386], [7.726, 3.22, 16.116], [7.754, 7.661, 18.454], [2.71, 0.231, 15.628], [2.842, 5.253, 12.073], [10.044, 7.465, 14.211], [9.271, 4.313, 15.747], [2.864, 8.41, 17.992], [9.603, 3.297, 14.28], [1.06, 1.842, 15.937], [7.811, 1.903, 13.801], [3.038, 3.813, 13.91], [5.362, 4.015, 17.433], [0.904, 4.68, 15.449], [6.108, 1.323, 17.921], [4.123, 2.275, 13.016], [5.131, 0.718, 12.683], [6.124, 6.578, 17.985], [4.559, 7.825, 18.473], [2.689, 1.411, 13.707], [5.501, 3.267, 13.843]]}, "run_times": ["melt and quench of 2 cells with the learned potential PET-MAD, 64 runs (164 atoms): 3,334 to 6,077 s each on 4 vCPUs (AMD EPYC).", "r²SCAN relaxation, 127 runs (164 atoms): 115 to 1,108 s each on 16 vCPUs (AMD EPYC, Intel Xeon).", "HSE06 single point, 4 runs (164 atoms): 477 to 693 s each on 16 vCPUs (AMD EPYC)."]}